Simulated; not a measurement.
{"formula": "Ce3Pd20Si6", "space_group": "Fm-3m", "property": "magnetic ground state among collinear orders", "method": {"name": "r²SCAN", "program": "dft", "known_error": "On compounds of Ce, Yb and the actinides in our tests, it told rightly whether a magnet has a net moment or is an antiferromagnet in 29 of 41, and gave moments to 30 of 43 that have no magnetic order. Its competing phases and elements may have used any of our builds. Put on one zero, their energies agreed within 0.13 meV per atom in nine of ten, but about one magnetic run in fifty ended in another state."}, "notes": ["The moments are spins alone, and a site's is that within a sphere whose radius is about 0.4 of its atom's shortest bond.", "A label such as Ce1 counts that element's sites, in the structure's order.", "r²SCAN leaves the 4f electron of trivalent Ce at the Fermi level, which can make an insulator a metal. A partly filled 4f shell has several states in r²SCAN, and a calculation can end in one that is up to 0.1 eV per atom above the lowest.", "r²SCAN can give a metal moments that are too large, or that the real one lacks, and can choose the wrong order.", "The moment on Ce is the spin alone, without the orbital moment, which opposes the spin and is usually larger."], "caution": "Some of these results are doubtful; see the notes after them.", "structure": {"cell": {"a": 12.306}, "sites": [["Ce", "4a", 0, 0, 0], ["Ce", "8c", 0.25, 0.25, 0.25], ["Pd", "32f", 0.385, 0.385, 0.385], ["Pd", "48h", 0, 0.1733, 0.1733], ["Si", "24e", 0.2673, 0, 0]], "relaxed_in": "r²SCAN", "starting_structure": "a calculated one from the Materials Project"}, "values": {"magnetic_order": "antiferromagnetic", "kind_of_order_is_decided_in_this_method": true, "net_moment_μB_per_formula_unit": 0.0, "list_of_orders": [{"order": "the ground state's order (spins opposed in 3/4 of the Ce1–Ce2 pairs at 5.33 Å and half of the Ce2–Ce2 pairs at 6.15 Å)", "energy_meV_per_magnetic_atom": -13.3}, {"order": "spins opposed in 1/4 of the Ce1–Ce2 pairs at 5.33 Å and half of the Ce2–Ce2 pairs at 6.15 Å", "energy_meV_per_magnetic_atom": -13.2}, {"order": "spins opposed in half of the Ce1–Ce2 pairs at 5.33 Å and 2/3 of the Ce2–Ce2 pairs at 6.15 Å", "energy_meV_per_magnetic_atom": -12.1}, {"order": "spins opposed in all of the Ce1–Ce2 pairs at 5.33 Å and none of the Ce2–Ce2 pairs at 6.15 Å", "energy_meV_per_magnetic_atom": 0}]}, "measured": ["The measured magnetic order is antiferromagnetic, at low temperature (quoted by Custers et al., arXiv:1212.3166, 2012).", "A real order can be non-collinear, or repeat over a longer distance than any of the few arrangements that are calculated."], "ground_state": {"method": "r²SCAN", "program": "dft", "energy_above_hull_meV_per_atom": 0}, "notes_on_the_results": {"notes": ["By their coarse meshes of k-points, the list's energies can be several meV off.", "Learned potentials relaxed some other structures of this formula and put them higher, and DFT didn't calculate them, so one may still be lower.", "Spins are opposed in 3/4 of the Ce1–Ce2 pairs at 5.33 Å and in half of the Ce2–Ce2 pairs at 6.15 Å. The spins form alternating (111) layers, 1.8 to 3.6 Å apart.", "This is the lowest state found from eight collinear starts. The list's distances and energies, per Ce, are from rougher runs with fewer k-points, on the structure relaxed from parallel spins. With the full k-points, and relaxed only where that promised a gain, this state lies 12.7 meV per Ce below the state that parallel spins led to. Relaxing this order promised next to no gain, so its structure is the one to which the parallel start relaxed. Some spins of a parallel start turned over by themselves, so there is no relaxed parallel state to compare with. The list leaves out further states, from −6.6 up."]}}